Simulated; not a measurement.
{"formula": "Mn6O7F5", "space_group": "P1", "property": "band gap", "method": {"name": "HSE06, without phonons or spin–orbit coupling", "program": "dft", "known_error": "In our tests on 44 magnetic insulators of 3d metals, HSE06 missed the measured gap, mostly an edge of absorption, by 0.7 eV on average, and was usually too wide."}, "notes": ["The least direct gap is taken within one spin.", "Coordinates of k are in the reciprocal axes of the conventional cell.", "The remaining notes are on the crystal's structure and ground state.", "r²SCAN+U can choose the wrong magnetic order, or give one to a crystal that really has none."], "values": {"band_gap_eV": 2.05, "gap_type": "indirect", "valence_top_at": "zone-boundary point k = (0, 0.5, 0)", "conduction_bottom_at": "zone-boundary point k = (0.5, 0.5, 0.5)", "least_direct_gap_eV": 2.17, "least_direct_gap_at": "zone-boundary point k = (0.5, 0.5, 0.5)", "sizes_of_the_largest_moments_within_atomic_spheres_μB": {"Mn": 3.36}}, "structure": {"cell": {"a": 4.691, "b": 5.556, "c": 7.595, "alpha": 83.97, "beta": 85.81, "gamma": 84.75}, "sites": [["Mn", "1a", 0, 0, 0], ["Mn", "1a", 0.0004, 0.6592, 0.352], ["Mn", "1a", 0.5036, 0.5034, 0.0156], ["Mn", "1a", 0.5356, 0.8453, 0.6894], ["Mn", "1a", 0.5449, 0.1863, 0.3419], ["Mn", "1a", 0.9811, 0.3467, 0.6824], ["O", "1a", 0.3176, 0.4631, 0.2481], ["O", "1a", 0.3254, 0.81, 0.9119], ["O", "1a", 0.7006, 0.8757, 0.4501], ["O", "1a", 0.7024, 0.2037, 0.1071], ["O", "1a", 0.7129, 0.5446, 0.7875], ["O", "1a", 0.8321, 0.0676, 0.7743], ["O", "1a", 0.83, 0.3829, 0.4677], ["F", "1a", 0.1746, 0.9505, 0.2374], ["F", "1a", 0.2013, 0.3141, 0.8904], ["F", "1a", 0.2034, 0.623, 0.598], ["F", "1a", 0.3138, 0.1483, 0.5782], ["F", "1a", 0.8154, 0.6955, 0.1126]], "relaxed_in": "r²SCAN+U (U = 1.7 eV on Mn)", "starting_structure": "a calculated one from the Materials Project"}, "ground_state": {"method": "r²SCAN+U", "program": "dft", "energy_above_hull_meV_per_atom": 44, "band_gap_eV": 0.7, "magnetic_order": "ferrimagnetic"}, "notes_on_the_results": {"notes": ["Both edges belong to the majority spin.", "The remaining notes are on the crystal's structure and ground state.", "Another structure of this formula, one from the Materials Project in space group Cm, lies 18 meV per atom below the crystal."]}, "run_times": {"this_property": ["HSE06 single point with band energies (18 atoms, 40 k-points, bands at 6 k-points, spin-polarised): 2.1 min on 16 vCPUs (Intel Xeon)."]}}